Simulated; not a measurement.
{"formula": "Ca2MnPd9", "space_group": "P4/mmm", "property": "electric field gradients and quadrupole couplings", "method": {"name": "r²SCAN", "program": "our DFT code", "known_error": "In our tests on 74 crystals, none a known magnet or with a U, 83 quadrupole couplings lay typically 10% from the measured ones, but small ones can be far off, and in four salts with nearly degenerate d orbitals Fe's Mössbauer splittings were mostly 1.6 to 3 times too large."}, "notes": ["The gradients are for atoms at rest. Vzz is the tensor's principal value of largest size. A coupling is the size of eQVzz/h, for the isotope's tabulated quadrupole moment Q (Stone, IAEA, INDC(NDS)-0833, 2021). A site's number counts its element's sites in the structure's order.", "The gradients are those of the magnetic state, whose order, uneven filling of the orbitals or slight distortion can give a site a gradient or an asymmetry that the structure's symmetry forbids. Where it makes a site's atoms differ, the largest is given. An NQR line leaves out the hyperfine field of that order, which would split it.", "The remaining notes are on the crystal's structure and ground state.", "r²SCAN can give a metal moments that are too large, or that the real one lacks, and can choose the wrong order."], "caution": "Some of these results are doubtful; see the notes after them.", "values": {"sites": {"Ca": {"Vzz_1e21_V_per_m2": -0.02}, "Mn": {"Vzz_1e21_V_per_m2": -0.53, "asymmetry": 0.0, "Vzz_axis": "along c", "isotope": "55Mn", "quadrupole_coupling_size_MHz": 4.24, "highest_NQR_line_MHz": 1.27}, "Pd1": {"Vzz_1e21_V_per_m2": -0.83, "asymmetry": 0.0, "isotope": "105Pd", "quadrupole_coupling_size_MHz": 13.2, "highest_NQR_line_MHz": 3.96}, "Pd2": {"Vzz_1e21_V_per_m2": -8.55, "asymmetry": 0.15, "isotope": "105Pd", "quadrupole_coupling_size_MHz": 136, "highest_NQR_line_MHz": 40.7}, "Pd3": {"Vzz_1e21_V_per_m2": -9.53, "asymmetry": 0.0, "isotope": "105Pd", "quadrupole_coupling_size_MHz": 152, "highest_NQR_line_MHz": 45.6}, "Pd4": {"Vzz_1e21_V_per_m2": -5.29, "asymmetry": 0.33, "isotope": "105Pd", "quadrupole_coupling_size_MHz": 84.4, "highest_NQR_line_MHz": 24.8}}}, "structure": {"cell": {"a": 4.035, "c": 12.049}, "sites": [["Ca", "2g", 0, 0, 0.3281], ["Mn", "1a", 0, 0, 0], ["Pd", "1c", 0.5, 0.5, 0], ["Pd", "2e", 0, 0.5, 0.5], ["Pd", "2h", 0.5, 0.5, 0.3271], ["Pd", "4i", 0, 0.5, 0.1526]], "relaxed_in": "r²SCAN", "starting_structure": "a calculated one from the Alexandria database"}, "ground_state": {"method": "r²SCAN", "program": "our DFT code", "energy_above_hull_meV_per_atom": 44, "magnetic_order": "ferromagnetic"}, "notes_on_the_results": {"notes": ["By Löwdin's projections, Mn's d orbitals hold 5.40 electrons, and dxy + dx²−y² − (dxz + dyz)/2 − dz² is −0.01, with z along the axis of Vzz. These counts move charge from anions to cations, so they compare only between sites with like neighbours, and to about 0.03 electron. A positive imbalance makes Vzz more positive, but uneven p orbitals, which aren't counted, often outweigh it.", "The gradient at Pd1, Pd2, Pd3 and Pd4 is what is left of large parts that cancel. In our repeats of gradients over 0.3 × 10²¹ V/m² that passed our other checks, our DFT code's and VASP's sizes differed by over a quarter at 3 of 36 sites of Pd and 12 of 55 of Pt.", "At Ca, Pd1, Pd2, Pd3 and Pd4, a coarser mesh of k-points may change the gradient by up to a quarter, or by 0.04 × 10²¹ V/m² where it is small.", "At Ca the asymmetry comes out as 0.00, and 43Ca's coupling and highest NQR line as 0.016 and 0.003 MHz. Only Vzz is given as a value, and it shows only that the gradient is near zero, since in a metal so small a one may be mostly the k-mesh's noise."]}, "run_times": {"this_property": ["Our DFT code, r²SCAN single point with electric field gradients, 2 runs (12 atoms, spin-polarised): 30 s (432 k-points) and 67 s (968 k-points) on 16 vCPUs (AMD EPYC).", "Our DFT code, r²SCAN single point (12 atoms, 512 k-points, spin-polarised): 60 s on 16 vCPUs (Intel Xeon).", "Together these used 42 vCPU-minutes."]}}